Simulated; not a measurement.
{"formula": "ScZrMo4", "space_group": "F-43m", "property": "orbital make-up of the electronic states", "method": {"name": "r²SCAN, with Löwdin's projections of the states", "program": "our DFT code", "known_error": "In our tests on 61 crystals, our DFT code and VASP agreed within 0.05 eV on a centre and 1 point on a share nine times in ten, but another choice of orbitals often changes a share by 10 to 60% of itself, and typically moves a centre by 0.1 eV, or by 0.3 for an early metal's d and 0.7 for a metal's p."}, "notes": ["Our DFT code projects the states on free atoms' orbitals, made orthogonal by Löwdin's method, and our own script averages over energy, so counts and shares are approximate.", "A shell's centre is the mean energy of the middle 80% of its filled states, over all its element's atoms, and its marks are the means around their 10% and 90% points. Its count includes its share of the bonds, so a formally empty shell has one too.", "Energies are from the Fermi level, and states are counted down to −17 eV. A shell may have gaps between its marks, so its centre is a mean and needn't be a level. Weight in a distant band can pull a mark far out, and the centre too.", "Densities of states are of both spins, and are converged to about 5%, except beside narrow peaks and in dips. Those at the Fermi level are averaged over about 0.1 eV, so beside a steep edge they take in its tail.", "The rest of the states lies in shells that aren't named, such as most elements' outer s, or in no orbital, as between the atoms. Most metals' empty p shells aren't projected on, so their neighbours' counts and shares take in part of that weight.", "The d shell of Sc is wide enough to take in part of the neighbours' states, so its weight in the filled states and at the Fermi level can be too high."], "structure": {"cell": {"a": 7.579}, "sites": [["Sc", "4a", 0, 0, 0], ["Zr", "4c", 0.25, 0.25, 0.25], ["Mo", "16e", 0.6252, 0.6252, 0.6252]], "relaxed_in": "r²SCAN", "starting_structure": "a calculated one from the Alexandria database"}, "values": {"filled_shells": {"Sc 3d": {"electrons_per_atom": 1.7, "centre_eV": -1.29, "lower_mark_eV": -3.3, "upper_mark_eV": -0.2}, "Zr 4d": {"electrons_per_atom": 2.9, "centre_eV": -1.41, "lower_mark_eV": -3.3, "upper_mark_eV": -0.3}, "Mo 4d": {"electrons_per_atom": 5.3, "centre_eV": -2.07, "lower_mark_eV": -3.7, "upper_mark_eV": -0.6}}, "states_at_the_fermi_level_per_eV_per_atom": 0.73, "mean_states_per_eV_per_atom_in_ranges_from_the_fermi_level": {"−1.5 to 0 eV": 1.27, "−0.3 to 0 eV": 0.9, "0 to 0.3 eV": 0.56, "0 to 1.5 eV": 0.76}, "shares_at_the_fermi_level_percent": {"Mo 4d": 52, "Zr 4d": 20, "Sc 3d": 14, "the rest": 14}, "states_at_the_fermi_level_per_eV_per_atom_of_its_element": {"Sc 3d": 0.59, "Zr 4d": 0.88, "Mo 4d": 0.57}}, "ground_state": {"method": "r²SCAN", "program": "our DFT code", "energy_above_hull_meV_per_atom": 4, "magnetic_order": "none"}, "notes_on_the_results": {"notes": ["Within 1.5 eV of the Fermi level the density of states, per eV and atom and averaged over about 0.1 eV, is highest (1.58) at −0.60 eV. It stays above half of that from −2.43 to −0.08 eV, which reaches beyond those 1.5 eV. Within 1.5 eV of the Fermi level it is lowest (0.50) at +0.55 eV."]}, "run_times": {"this_property": ["Our DFT code, r²SCAN single point with density of states (6 atoms, 8×8×8 k-mesh, 15×15×15 k-mesh for the density of states): 31 s on 4 vCPUs (AMD EPYC)."]}}